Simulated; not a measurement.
{"material": "amorphous Hf₀.₈Ca₀.₂O₁.₈ on GaN", "family": "amorphous insulators on GaN and silicon carbide", "design": {"channel": "GaN", "host": "Hf", "guest": "Ca", "share": 0.2, "nitrogen": 0}, "what": "one cell of amorphous Hf₀.₈Ca₀.₂O₁.₈", "formula": "Ca7Hf28O63", "method": "Quenched from the melt with the learned potential PET-MAD, which also gave the vibrations, and relaxed with its cell in r²SCAN (our DFT code). The gap with vibrations is from one snapshot, so its difference from the gap at rest is noisy. A gap is at Γ. It passes over one filled level for every 20 anions, and up to as many empty ones that are spread over fewer than ten atoms. The optical permittivity is from r²SCAN in VASP.", "check_against_measurements": {"summary": "Barriers for holes were compared with 18 photoemission values from three groups, mostly of simple oxides on GaN. A change of insulator within one group's values was 0.63 eV off, against 1.03 eV for predicting no change, but among the metal oxides alone it was hardly better than predicting no change. Barriers for electrons failed the same check (1.6 eV off, no better than no change), and oxynitrides, the interface's own dipole and the other properties are unchecked.", "properties": {"barrier for holes": {"bar": "missed, with an error in a change of 0.63 eV, where 0.5 was allowed and predicting no change gives 1.03", "least_change_taken_as_resolved": "0.65 eV"}}, "failed": {"barrier for electrons": "an error in a change of 1.63 eV, against a bar of 0.50 and 1.60 for predicting no change"}}, "caveats": ["The hybrid's gaps of these glasses can miss those of real films by about 2 eV either way. Silica's is 9.9 eV against a measured 8.9 (Afanas'ev and Stesmans, 2000), and MgO's barriers on GaN are 2.3 eV for holes and 0.1 for electrons, against a measured 1.2 and 2.8 (Supardan and colleagues, 2019)."], "caution": "Some of these results are doubtful; see the notes after them.", "quench_ps": 13.8, "partly_crystallised": false, "density_g_cm3": 8.03, "optical_permittivity_zz": 4.016, "gap_ev": {"r2scan": 4.52, "hse06": 5.621, "dielectric_dependent_pbe0": 6.376, "dielectric_dependent_pbe0_with_vibrations": 6.034}, "cations": {"Ca": {"anions_around": 6.429, "median_bond_angstrom": 2.417}, "Hf": {"anions_around": 6.321, "median_bond_angstrom": 2.093}}, "largest_force_left_ev_angstrom": 0.03, "structure_from_learned_potential": {"lattice_angstrom": [[10.912, 0.0, 0.0], [0.0, 10.912, 0.0], [0.0, 0.0, 10.912]], "sites_fractional": [["Ca", 0.582, 0.4278, 0.2335], ["Hf", 0.7422, 0.8323, 0.7524], ["Ca", 0.0262, 0.6057, 0.8433], ["Hf", 0.9999, 0.936, 0.8674], ["Hf", 0.3643, 0.5627, 0.5363], ["O", 0.5129, 0.1945, 0.2163], ["O", 0.5794, 0.9751, 0.3065], ["Hf", 0.5785, 0.035, 0.1361], ["O", 0.2105, 0.1817, 0.0167], ["O", 0.7511, 0.2545, 0.6056], ["O", 0.863, 0.4927, 0.8861], ["O", 0.2637, 0.2064, 0.283], ["O", 0.1832, 0.1841, 0.7647], ["Hf", 0.1926, 0.0489, 0.6162], ["O", 0.3224, 0.6782, 0.385], ["O", 0.8001, 0.0094, 0.8311], ["O", 0.4575, 0.3774, 0.0561], ["O", 0.3837, 0.7364, 0.6178], ["Hf", 0.4693, 0.8997, 0.5898], ["O", 0.1557, 0.9043, 0.961], ["Hf", 0.8009, 0.1771, 0.9465], ["O", 0.313, 0.9437, 0.7108], ["Ca", 0.3099, 0.043, 0.8923], ["O", 0.0716, 0.897, 0.2583], ["Hf", 0.8324, 0.4535, 0.0733], ["O", 0.9753, 0.0836, 0.9744], ["Hf", 0.306, 0.4773, 0.948], ["Hf", 0.5189, 0.6902, 0.9917], ["O", 0.8652, 0.8545, 0.1463], ["O", 0.1924, 0.4539, 0.5418], ["O", 0.5517, 0.5668, 0.5338], ["O", 0.9107, 0.2563, 0.8037], ["O", 0.8005, 0.7155, 0.6305], ["O", 0.9913, 0.3293, 0.4466], ["O", 0.4211, 0.3769, 0.6015], ["Hf", 0.807, 0.2944, 0.4034], ["Hf", 0.6015, 0.3962, 0.573], ["O", 0.6044, 0.832, 0.0953], ["O", 0.6358, 0.194, 0.8374], ["O", 0.5766, 0.066, 0.5424], ["Hf", 0.0741, 0.2487, 0.9198], ["O", 0.2417, 0.4202, 0.1106], ["O", 0.9416, 0.3031, 0.0424], ["O", 0.5842, 0.9319, 0.734], ["Hf", 0.3536, 0.2347, 0.1233], ["Hf", 0.2768, 0.7394, 0.7741], ["Hf", 0.8438, 0.4088, 0.7227], ["Hf", 0.0095, 0.5266, 0.4772], ["O", 0.7935, 0.3821, 0.2445], ["O", 0.6573, 0.4321, 0.7501], ["Hf", 0.7209, 0.9655, 0.4268], ["O", 0.1053, 0.7699, 0.7394], ["O", 0.9086, 0.6246, 0.1089], ["O", 0.674, 0.582, 0.0633], ["O", 0.4381, 0.0863, 0.0316], ["O", 0.8303, 0.8241, 0.3885], ["Hf", 0.5596, 0.3659, 0.8944], ["Hf", 0.721, 0.6533, 0.4572], ["O", 0.2452, 0.215, 0.5421], ["O", 0.6155, 0.3124, 0.4115], ["O", 0.0388, 0.001, 0.7087], ["O", 0.3836, 0.8064, 0.9264], ["O", 0.4747, 0.5444, 0.8919], ["O", 0.7451, 0.0854, 0.0931], ["Ca", 0.9738, 0.8389, 0.5693], ["Hf", 0.2618, 0.5514, 0.244], ["Hf", 0.2103, 0.8498, 0.37], ["O", 0.2147, 0.6428, 0.9367], ["O", 0.3805, 0.328, 0.8388], ["O", 0.9819, 0.5105, 0.6601], ["O", 0.8176, 0.1139, 0.362], ["O", 0.6267, 0.6206, 0.3104], ["O", 0.7954, 0.966, 0.6006], ["O", 0.0791, 0.7115, 0.4356], ["O", 0.1114, 0.9628, 0.4826], ["O", 0.2927, 0.5539, 0.721], ["O", 0.7806, 0.4694, 0.5265], ["Hf", 0.2473, 0.7907, 0.0719], ["Ca", 0.4995, 0.7762, 0.2893], ["Ca", 0.9402, 0.0435, 0.1905], ["Hf", 0.9646, 0.7393, 0.2604], ["O", 0.3496, 0.4349, 0.3614], ["O", 0.6582, 0.7364, 0.8788], ["O", 0.3862, 0.6428, 0.1222], ["O", 0.8881, 0.7868, 0.8833], ["O", 0.3211, 0.8764, 0.2144], ["O", 0.8835, 0.6022, 0.3671], ["Hf", 0.7781, 0.7419, 0.0366], ["Ca", 0.4468, 0.1512, 0.4019], ["O", 0.6011, 0.8149, 0.4883], ["Hf", 0.1849, 0.3234, 0.3982], ["O", 0.11, 0.4786, 0.3188], ["Hf", 0.6921, 0.0967, 0.6878], ["Hf", 0.2582, 0.3481, 0.6956], ["O", 0.3454, 0.9619, 0.4655], ["O", 0.1509, 0.4074, 0.8562], ["O", 0.7025, 0.3321, 0.0088], ["O", 0.1431, 0.6876, 0.1865]]}, "structure_after_r2scan": {"lattice_angstrom": [[10.901, 0.157, 0.151], [0.157, 10.652, -0.056], [0.151, -0.056, 11.2]], "sites_fractional": [["Ca", 0.5793, 0.4203, 0.2357], ["Hf", 0.7418, 0.8278, 0.7583], ["Ca", 0.0331, 0.5976, 0.8408], ["Hf", 0.0125, 0.9225, 0.8578], ["Hf", 0.3635, 0.5646, 0.5355], ["O", 0.51, 0.203, 0.2168], ["O", 0.5786, 0.9829, 0.3084], ["Hf", 0.5807, 0.0358, 0.1395], ["O", 0.2151, 0.1882, 0.0106], ["O", 0.7513, 0.2542, 0.6068], ["O", 0.8612, 0.496, 0.8854], ["O", 0.2579, 0.2002, 0.2844], ["O", 0.1869, 0.1826, 0.7621], ["Hf", 0.1954, 0.0485, 0.6155], ["O", 0.3205, 0.682, 0.3894], ["O", 0.799, 0.0058, 0.8205], ["O", 0.4533, 0.3697, 0.0478], ["O", 0.388, 0.7324, 0.625], ["Hf", 0.4677, 0.899, 0.591], ["O", 0.162, 0.906, 0.9596], ["Hf", 0.8006, 0.1696, 0.9362], ["O", 0.3135, 0.9422, 0.7147], ["Ca", 0.3264, 0.046, 0.8901], ["O", 0.0617, 0.9016, 0.2625], ["Hf", 0.8308, 0.448, 0.0706], ["O", 0.9761, 0.0763, 0.9624], ["Hf", 0.3024, 0.4687, 0.9526], ["Hf", 0.5208, 0.6885, 0.9977], ["O", 0.8613, 0.853, 0.1495], ["O", 0.1941, 0.459, 0.5413], ["O", 0.5514, 0.5678, 0.5289], ["O", 0.9107, 0.2564, 0.802], ["O", 0.8003, 0.7163, 0.6282], ["O", 0.994, 0.3288, 0.4435], ["O", 0.4229, 0.3774, 0.5982], ["Hf", 0.8109, 0.2989, 0.3985], ["Hf", 0.6042, 0.3964, 0.5745], ["O", 0.6038, 0.8348, 0.0995], ["O", 0.632, 0.1903, 0.8361], ["O", 0.5694, 0.071, 0.5465], ["Hf", 0.0751, 0.2411, 0.9134], ["O", 0.2429, 0.4219, 0.1175], ["O", 0.9422, 0.2972, 0.0367], ["O", 0.5831, 0.9268, 0.7303], ["Hf", 0.3483, 0.2327, 0.1282], ["Hf", 0.284, 0.7384, 0.7836], ["Hf", 0.8424, 0.4113, 0.7255], ["Hf", 0.0088, 0.5315, 0.4807], ["O", 0.7942, 0.3748, 0.239], ["O", 0.6534, 0.4363, 0.7486], ["Hf", 0.7177, 0.9706, 0.4256], ["O", 0.1106, 0.7717, 0.7517], ["O", 0.908, 0.6186, 0.1105], ["O", 0.6723, 0.5802, 0.0642], ["O", 0.4356, 0.0774, 0.0434], ["O", 0.8262, 0.8224, 0.3877], ["Hf", 0.5597, 0.3656, 0.8917], ["Hf", 0.7192, 0.6533, 0.4537], ["O", 0.2484, 0.2172, 0.544], ["O", 0.6212, 0.3128, 0.4135], ["O", 0.0392, 0.0011, 0.705], ["O", 0.387, 0.8086, 0.9314], ["O", 0.4671, 0.5474, 0.8957], ["O", 0.7444, 0.0835, 0.0839], ["Ca", 0.9671, 0.8514, 0.5634], ["Hf", 0.2654, 0.5526, 0.2495], ["Hf", 0.2025, 0.856, 0.3691], ["O", 0.2179, 0.6425, 0.9428], ["O", 0.3837, 0.326, 0.8313], ["O", 0.9829, 0.5063, 0.6608], ["O", 0.8183, 0.1139, 0.3577], ["O", 0.6296, 0.6187, 0.3112], ["O", 0.7926, 0.9698, 0.5919], ["O", 0.0742, 0.7162, 0.4362], ["O", 0.1078, 0.9737, 0.482], ["O", 0.2867, 0.5528, 0.7212], ["O", 0.7826, 0.4701, 0.5251], ["Hf", 0.2488, 0.7948, 0.076], ["Ca", 0.4978, 0.7797, 0.2907], ["Ca", 0.9364, 0.0472, 0.1794], ["Hf", 0.9614, 0.7376, 0.2597], ["O", 0.3553, 0.4293, 0.3581], ["O", 0.6602, 0.737, 0.8861], ["O", 0.3888, 0.649, 0.1301], ["O", 0.8906, 0.7838, 0.8864], ["O", 0.3141, 0.8827, 0.2186], ["O", 0.8858, 0.5967, 0.3655], ["Hf", 0.781, 0.7407, 0.0378], ["Ca", 0.4478, 0.1595, 0.4036], ["O", 0.5979, 0.8168, 0.4824], ["Hf", 0.1844, 0.321, 0.4027], ["O", 0.1154, 0.4829, 0.3271], ["Hf", 0.6879, 0.0963, 0.6835], ["Hf", 0.2605, 0.3524, 0.6954], ["O", 0.3411, 0.9625, 0.4748], ["O", 0.1499, 0.4071, 0.8605], ["O", 0.703, 0.3313, 0.0007], ["O", 0.1437, 0.6897, 0.1884]]}, "notes_on_the_results": {"known_limit": "Against 12 measured cases on GaN and SiC, ten of this method's conduction edges were within about 0.8 eV, as often high as low. MgO's was about 3 eV too low, and that of an oxide of Al and Ti 1.5 eV too high. So a change in the barrier for electrons between insulators was no better than predicting none. "}, "run_times": ["r²SCAN and HSE06 on the channel's crystal in our DFT code (4 atoms): 11 s on 16 vCPUs (Intel Xeon).", "melt, quench and vibrations of the glass with PET-MAD, 6 runs (98 atoms): 2,226 to 2,984 s each on 4 vCPUs (AMD EPYC).", "r²SCAN relaxation of the glass in our DFT code, 6 runs (98 atoms): 132 to 1,008 s each on 16 vCPUs (AMD EPYC, Intel Xeon).", "levels of the glass in our DFT code, once with HSE06 and twice with dielectric-dependent PBE0, 6 runs (98 atoms): 414 to 530 s each on 16 vCPUs (AMD EPYC).", "melt and quench of the insulator on the channel with PET-MAD, 10 runs (289 atoms): 1,021 to 2,024 s each on 16 vCPUs (AMD EPYC, Intel Xeon).", "r²SCAN relaxation of the stack in our DFT code, 10 runs (379 atoms): 470 to 674 s each on 16 vCPUs (AMD EPYC, Intel Xeon)."]}